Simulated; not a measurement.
{"formula": "AgMnO4", "space_group": "P2_1/c", "property": "band gap", "method": {"name": "HSE06, without phonons or spin–orbit coupling, but for the values that name the coupling", "program": "dft", "known_error": "In our tests on eight compounds of Cr, Fe, Co or Ni without moments, HSE06's gap was always wider than the measured one, by 0.5 to 2.3 eV, about as much as it lay above plain r²SCAN's."}, "notes": ["HSE06's band edges were sought on its k-mesh, at points where the ground state's bands lie at or near their edges, and where its own levels pointed to a narrower gap. So a place that symmetry doesn't fix is usually taken from those bands, and is only rough.", "Coordinates of k are in the reciprocal axes of the conventional cell."], "values": {"band_gap_eV": 1.44, "gap_type": "indirect", "valence_top_at": "near k = (0.48, 0, −0.38)", "conduction_bottom_at": "zone-boundary point k = (0.5, 0, 0)", "least_direct_gap_eV": 1.47, "least_direct_gap_at": "zone-boundary point k = (0.5, 0, 0)", "band_gap_with_spin_orbit_eV": 1.42}, "structure": {"cell": {"a": 5.568, "b": 8.269, "c": 8.687, "beta": 126.11}, "sites": [["Ag", "4e", 0.0986, 0.0395, 0.343], ["Mn", "4e", 0.3915, 0.6884, 0.6532], ["O", "4e", 0.1973, 0.646, 0.0892], ["O", "4e", 0.23, 0.5612, 0.4826], ["O", "4e", 0.2818, 0.2264, 0.788], ["O", "4e", 0.4212, 0.6152, 0.8369]], "relaxed_in": "r²SCAN", "starting_structure": "a measured one from the Crystallography Open Database"}, "ground_state": {"method": "r²SCAN", "program": "dft", "energy_above_hull_meV_per_atom": 75, "band_gap_eV": 0.73, "magnetic_order": "none"}, "notes_on_the_results": {"notes": ["The gap with spin–orbit coupling is HSE06's, less the 0.02 eV that the coupling takes from the gap in r²SCAN on this structure."]}, "run_times": {"this_property": ["HSE06 single point with band energies (24 atoms, 54 k-points, bands at 2 k-points): 65 s on 16 vCPUs (AMD EPYC).", "r²SCAN+SOC single point with band energies (24 atoms, 48 k-points, with a search for the band edges over many further k-points): 32 s on 16 vCPUs (AMD EPYC).", "Together these used 26 vCPU-minutes.", "Of these, the runs added for a study of the band edges with spin–orbit coupling (methods run: r²SCAN+SOC) used 8.5 vCPU-minutes.", "A calculation may also rest on runs that weren't added for it."]}}